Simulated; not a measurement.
{"pair": "Pt–Bi", "atomic_numbers": [78, 83], "series": ["Short-range repulsion between Pt and another atom", "Short-range repulsion between Bi and another atom"], "about": "The energy of two neutral atoms as they're pushed together, over that of the separate atoms in the same method. It sets how an ion scatters and slows in plasma etching, sputtering and implantation. Each value is that of the lowest electronic state found with the nuclei at rest. A real collision can be too fast to stay in that state, and can eject electrons, and in a solid the neighbours change the last few eV.", "method": "All-electron calculations in PySCF, spin-unrestricted, with scalar relativity (spin-free X2C), Gaussian nuclei, density fitting and no spin–orbit coupling. The basis is Dyall's uncontracted all-electron triple-zeta one, to which we added even-tempered diffuse functions, and d and f functions in its gaps. It has no counterpoise correction. Of the functionals, r²SCAN is the main one, and only ωB97M-V has a term for dispersion.", "search": "At each distance r²SCAN searched the spins and the numbers of filled σ, π, δ and φ orbitals, in the like double-zeta basis, with real orbitals and the symmetry C2v. It moved one electron at a time, tried the neighbouring distances' configurations and orbitals, and tried opposite spins on the two atoms. The other methods ranked up to twelve of its configurations within 2 eV of its lowest, in that basis. Its own lowest few and each of theirs were then run in the triple-zeta basis, where each method gives its lowest. They all start from r²SCAN's orbitals, so they can miss a state that it puts higher or lacks, as where Hartree–Fock would part the two spins further, or slide into another of the same symmetry. No solution's stability was tested, so one may be a saddle point, and too high. For each free atom, up to eight within 2 eV were run in every method. A d-block atom was also run from every high-spin filling of its s and d orbitals, and of their hybrids. Under about 100 eV, Hartree–Fock then made a like search of its own for the pair, and gives the lower of its two results. MP2 and CCSD(T) weren't run on that search's states.", "correlated_methods": "CCSD(T) is unrestricted MP2 in the triple-zeta basis, plus the difference between CCSD(T) and MP2 in the double-zeta one, without its highest empty orbitals. For the pair it's the lowest over the configurations that are lowest in r²SCAN, ωB97M-V or MP2. A run with an amplitude over 0.6 has broken down, and isn't counted, for the pair or for an atom. CCSD(T) also needs the same Hartree–Fock determinant in both bases. So under 100 eV it isn't given where a jump in the difference between their MP2 correlation energies suggests otherwise, as at about 0.2% of points. MP2 and CCSD(T) correlate the outer 25 of the 161 electrons, and are given only at distances where a gap still lies between those and the rest. In MP2 tests of four heavy pairs that freeze shallow shells, that raised the repulsion by up to 4% at 20 to 110 eV, and by up to 16% at a few eV.", "formulas": "ZBL, Kr–C and Molière aren't calculations of this pair. They're the general screened Coulomb formulas that simulators of sputtering and implantation use, with the last two on Firsov's screening length, as in SDTrimSP's manual (Mutzke et al., report IPP 2019-02).", "numerical_checks": "A sample of 89 pairs was searched again, about twice as widely. Atoms with open d shells are the hardest to search, and there is one such atom in 39 of those pairs, and two in 14. Of the sample's 1845 distances, the second search was over 0.05 eV lower at 5 (at worst by 0.08 eV, for Mg–La at 2.2 Å, or 4% of its energy of 2.11 eV), and the first at 4 (at worst by 0.12 eV, for Br–Zr at 2 Å, or 7.1% of its energy of -1.67 eV). At 24 test geometries of 12 pairs, a much finer grid, exact integrals on the same density, and dropping fewer nearly dependent functions each moved r²SCAN's repulsion by at most 0.004 eV, and at most 0.7%.", "lab_check": "This sort of pair hasn't been checked against measurements, which we have only for pairs of noble gases. Pairs of noble gases missed our check against 26 curves of 14 pairs, which were fitted to the scattering of fast beams between 1954 and 1974, and mostly come from one review (Leonas, Sov. Phys. Usp. 15, 266 (1973)). At the middles of those curves, from 0.4 to 78 eV, r²SCAN's closest approach is off by a mean 5.4% (the mark was 5%, the signed mean is +3.7% and the worst 13%), CCSD(T)'s by 5.4% and the ZBL formula's by 9.7%. In its changes between pairs, of a mean 0.61 Å, r²SCAN is off by 21% (the mark was a third), with the right sign in 219 of the 222 over 0.1 Å.", "doubts": ["All the methods lack spin–orbit coupling, which is strong in Bi and Pt. In rough tests of six pairs with W, Pt, Pb or Bi (smeared r²SCAN without spin, in the double-zeta basis), it raised the repulsion by 8 to 48% at 2 to 5 eV, and moved it by up to 5% near 35 eV, and by at most 0.6% over 200 eV. So the last few eV are probably too low, and the free atom's spin needn't be the real one's."], "free_atoms_in_r²SCAN": {"Pt": {"spin": 2, "highest_filled_level_eV": -5.54}, "Bi": {"spin": 3, "highest_filled_level_eV": -5.56}}, "energies_eV": [{"distance_Å": 0.45, "r²SCAN": 8359.9, "LDA": 8337.5, "PBE0": 8353.5, "ωB97M-V": 8358.2, "Hartree–Fock": 8370.3, "MP2": 8361.3, "CCSD(T)": 8363.0, "ZBL": 9697.5, "Kr–C": 7829.6, "Molière": 10104.7}, {"distance_Å": 0.5, "r²SCAN": 5829.6, "LDA": 5811.6, "PBE0": 5824.4, "ωB97M-V": 5827.9, "Hartree–Fock": 5835.8, "ZBL": 6931.1, "Kr–C": 5498.5, "Molière": 7287.7}, {"distance_Å": 0.6, "r²SCAN": 3082.7, "LDA": 3069.1, "PBE0": 3079.2, "ωB97M-V": 3082.0, "Hartree–Fock": 3088.8, "ZBL": 3733.2, "Kr–C": 2861.2, "Molière": 3909.5}, {"distance_Å": 0.7, "r²SCAN": 1751.3, "LDA": 1740.5, "PBE0": 1749.0, "ωB97M-V": 1751.2, "Hartree–Fock": 1758.2, "ZBL": 2120.7, "Kr–C": 1568.9, "Molière": 2159.7}, {"distance_Å": 0.8, "r²SCAN": 1035.2, "LDA": 1026.7, "PBE0": 1033.8, "ωB97M-V": 1035.5, "Hartree–Fock": 1042.4, "ZBL": 1254.2, "Kr–C": 892.0, "Molière": 1218.3}, {"distance_Å": 0.9, "r²SCAN": 633.1, "LDA": 626.3, "PBE0": 632.3, "ωB97M-V": 633.5, "Hartree–Fock": 640.0, "MP2": 635.3, "CCSD(T)": 636.4, "ZBL": 766.4, "Kr–C": 520.2, "Molière": 698.2}, {"distance_Å": 1.0, "r²SCAN": 398.3, "LDA": 392.6, "PBE0": 397.7, "ωB97M-V": 398.7, "Hartree–Fock": 404.7, "MP2": 400.0, "CCSD(T)": 401.1, "ZBL": 481.6, "Kr–C": 309.0, "Molière": 405.2}, {"distance_Å": 1.1, "r²SCAN": 255.1, "LDA": 250.3, "PBE0": 254.8, "ωB97M-V": 255.6, "Hartree–Fock": 261.4, "MP2": 256.2, "CCSD(T)": 257.4, "ZBL": 310.3, "Kr–C": 186.1, "Molière": 237.5}, {"distance_Å": 1.2, "r²SCAN": 165.0, "LDA": 160.9, "PBE0": 164.9, "ωB97M-V": 165.6, "Hartree–Fock": 170.8, "MP2": 165.5, "CCSD(T)": 166.8, "ZBL": 204.4, "Kr–C": 113.2, "Molière": 140.4}, {"distance_Å": 1.3, "r²SCAN": 106.8, "LDA": 103.5, "PBE0": 106.9, "ωB97M-V": 107.7, "Hartree–Fock": 112.1, "MP2": 106.9, "CCSD(T)": 108.2, "ZBL": 137.4, "Kr–C": 69.46, "Molière": 83.54}, {"distance_Å": 1.4, "r²SCAN": 68.43, "LDA": 65.63, "PBE0": 68.59, "ωB97M-V": 69.2, "Hartree–Fock": 73.05, "MP2": 68.14, "CCSD(T)": 69.36, "ZBL": 94.02, "Kr–C": 42.9, "Molière": 50.02}, {"distance_Å": 1.5, "r²SCAN": 43.23, "LDA": 40.45, "PBE0": 43.37, "ωB97M-V": 43.89, "Hartree–Fock": 47.5, "MP2": 42.48, "CCSD(T)": 43.72, "ZBL": 65.39, "Kr–C": 26.64, "Molière": 30.1}, {"distance_Å": 1.6, "r²SCAN": 26.22, "LDA": 23.77, "PBE0": 26.42, "ωB97M-V": 26.88, "Hartree–Fock": 30.72, "MP2": 25.42, "CCSD(T)": 26.57, "ZBL": 46.13, "Kr–C": 16.63, "Molière": 18.2}, {"distance_Å": 1.8, "r²SCAN": 7.872, "LDA": 5.87, "PBE0": 8.156, "ωB97M-V": 8.513, "Hartree–Fock": 12.1, "MP2": 7.114, "CCSD(T)": 8.089, "ZBL": 23.78, "Kr–C": 6.55, "Molière": 6.724}, {"distance_Å": 2.0, "r²SCAN": 0.32, "LDA": -1.414, "PBE0": 0.648, "ωB97M-V": 0.95, "Hartree–Fock": 4.343, "MP2": -0.282, "CCSD(T)": 0.497, "ZBL": 12.72, "Kr–C": 2.613, "Molière": 2.516}, {"distance_Å": 2.2, "r²SCAN": -2.423, "LDA": -3.993, "PBE0": -2.073, "ωB97M-V": -1.79, "Hartree–Fock": 1.184, "MP2": -2.776, "CCSD(T)": -2.259, "ZBL": 6.988, "Kr–C": 1.053, "Molière": 0.951}, {"distance_Å": 2.4, "r²SCAN": -3.043, "LDA": -4.511, "PBE0": -2.681, "ωB97M-V": -2.392, "Hartree–Fock": -0.213, "MP2": -3.206, "CCSD(T)": -2.899, "ZBL": 3.915, "Kr–C": 0.428, "Molière": 0.362}], "closest_approach": {"about": "The turning point of a head-on collision with that energy in the centre-of-mass frame, by interpolating each method's energies.", "values": [{"energy_eV": 1, "distance_Å": {"r²SCAN": 1.97, "LDA": 1.91, "PBE0": 1.984, "ωB97M-V": 1.998, "Hartree–Fock": 2.217, "MP2": 1.946, "CCSD(T)": 1.978, "ZBL": 2.89, "Kr–C": 2.211, "Molière": 2.19}, "formulas'_errors_in_%_of_r²SCAN's_distance": {"ZBL": 46.6, "Kr–C": 12.2, "Molière": 11.1}, "of_the_methods_but_Hartree–Fock": {"spread_in_%_of_r²SCAN's_distance": 4.5, "against_ZBL": "all stop the atoms closer together"}}, {"energy_eV": 3, "distance_Å": {"r²SCAN": 1.905, "LDA": 1.858, "PBE0": 1.914, "ωB97M-V": 1.923, "Hartree–Fock": 2.067, "MP2": 1.886, "CCSD(T)": 1.91, "ZBL": 2.494, "Kr–C": 1.97, "Molière": 1.964}, "formulas'_errors_in_%_of_r²SCAN's_distance": {"ZBL": 30.9, "Kr–C": 3.4, "Molière": 3.1}, "of_the_methods_but_Hartree–Fock": {"spread_in_%_of_r²SCAN's_distance": 3.4, "against_ZBL": "all stop the atoms closer together"}}, {"energy_eV": 10, "distance_Å": {"r²SCAN": 1.765, "LDA": 1.735, "PBE0": 1.769, "ωB97M-V": 1.775, "Hartree–Fock": 1.839, "MP2": 1.754, "CCSD(T)": 1.769, "ZBL": 2.079, "Kr–C": 1.709, "Molière": 1.72}, "formulas'_errors_in_%_of_r²SCAN's_distance": {"ZBL": 17.8, "Kr–C": -3.2, "Molière": -2.6}, "of_the_methods_but_Hartree–Fock": {"spread_in_%_of_r²SCAN's_distance": 2.3, "against_ZBL": "all stop the atoms closer together"}}, {"energy_eV": 30, "distance_Å": {"r²SCAN": 1.574, "LDA": 1.558, "PBE0": 1.575, "ωB97M-V": 1.578, "Hartree–Fock": 1.605, "MP2": 1.569, "CCSD(T)": 1.576, "ZBL": 1.728, "Kr–C": 1.475, "Molière": 1.501}, "formulas'_errors_in_%_of_r²SCAN's_distance": {"ZBL": 9.8, "Kr–C": -6.3, "Molière": -4.7}, "of_the_methods_but_Hartree–Fock": {"spread_in_%_of_r²SCAN's_distance": 1.3, "against_ZBL": "all stop the atoms closer together"}}, {"energy_eV": 100, "distance_Å": {"r²SCAN": 1.315, "LDA": 1.308, "PBE0": 1.315, "ωB97M-V": 1.317, "Hartree–Fock": 1.327, "MP2": 1.315, "CCSD(T)": 1.318, "ZBL": 1.383, "Kr–C": 1.225, "Molière": 1.265}, "formulas'_errors_in_%_of_r²SCAN's_distance": {"ZBL": 5.2, "Kr–C": -6.8, "Molière": -3.8}, "of_the_methods_but_Hartree–Fock": {"spread_in_%_of_r²SCAN's_distance": 0.8, "against_ZBL": "all stop the atoms closer together"}}, {"energy_eV": 300, "distance_Å": {"r²SCAN": 1.063, "LDA": 1.059, "PBE0": 1.063, "ωB97M-V": 1.064, "Hartree–Fock": 1.068, "MP2": 1.064, "CCSD(T)": 1.065, "ZBL": 1.108, "Kr–C": 1.006, "Molière": 1.056}, "formulas'_errors_in_%_of_r²SCAN's_distance": {"ZBL": 4.2, "Kr–C": -5.4, "Molière": -0.7}, "of_the_methods_but_Hartree–Fock": {"spread_in_%_of_r²SCAN's_distance": 0.5, "against_ZBL": "all stop the atoms closer together"}}, {"energy_eV": 1000, "distance_Å": {"r²SCAN": 0.807, "LDA": 0.805, "PBE0": 0.807, "ωB97M-V": 0.807, "Hartree–Fock": 0.808, "ZBL": 0.845, "Kr–C": 0.779, "Molière": 0.835}, "formulas'_errors_in_%_of_r²SCAN's_distance": {"ZBL": 4.8, "Kr–C": -3.4, "Molière": 3.5}, "of_the_methods_but_Hartree–Fock": {"spread_in_%_of_r²SCAN's_distance": 0.2, "against_ZBL": "all stop the atoms closer together"}}, {"energy_eV": 3000, "distance_Å": {"r²SCAN": 0.605, "LDA": 0.604, "PBE0": 0.604, "ωB97M-V": 0.605, "Hartree–Fock": 0.605, "ZBL": 0.638, "Kr–C": 0.592, "Molière": 0.644}, "formulas'_errors_in_%_of_r²SCAN's_distance": {"ZBL": 5.5, "Kr–C": -2.0, "Molière": 6.5}, "of_the_methods_but_Hartree–Fock": {"spread_in_%_of_r²SCAN's_distance": 0.1, "against_ZBL": "all stop the atoms closer together"}}]}, "momentum_transfer_cross_section": {"about": "The classical scattering integral of 1 − cos θ over the impact area, at that energy in the centre-of-mass frame, by our own quadrature. A calculated curve counts only where it's positive, so the pair's attraction is left out. The nuclear stopping is the energy that the moving atom loses to one at rest, integrated over the impact area, and so is that area times half its loss in a head-on collision. It's for the elements' mean masses, and leaves out electronic stopping.", "values": [{"energy_eV": 100, "area_Å²": {"r²SCAN": 6.14, "LDA": 6.07, "PBE0": 6.14, "ωB97M-V": 6.16, "Hartree–Fock": 6.24, "MP2": 6.13, "CCSD(T)": 6.16, "ZBL": 6.85, "Kr–C": 5.26, "Molière": 5.54}, "formulas'_errors_in_%_of_r²SCAN's_area": {"ZBL": 11.5, "Kr–C": -14.4, "Molière": -9.7}, "nuclear_stopping": {"Pt on Bi": {"energy_in_the_laboratory_eV": 193, "eV_Å²": {"r²SCAN": 593.0, "ZBL": 661.0}}, "Bi on Pt": {"energy_in_the_laboratory_eV": 207, "eV_Å²": {"r²SCAN": 635.0, "ZBL": 708.0}}}}, {"energy_eV": 300, "area_Å²": {"r²SCAN": 4.13, "LDA": 4.1, "PBE0": 4.13, "ωB97M-V": 4.14, "Hartree–Fock": 4.17, "MP2": 4.14, "CCSD(T)": 4.15, "ZBL": 4.45, "Kr–C": 3.62, "Molière": 3.94}, "formulas'_errors_in_%_of_r²SCAN's_area": {"ZBL": 7.7, "Kr–C": -12.5, "Molière": -4.8}, "nuclear_stopping": {"Pt on Bi": {"energy_in_the_laboratory_eV": 580, "eV_Å²": {"r²SCAN": 1200.0, "ZBL": 1290.0}}, "Bi on Pt": {"energy_in_the_laboratory_eV": 621, "eV_Å²": {"r²SCAN": 1280.0, "ZBL": 1380.0}}}}, {"energy_eV": 1000, "area_Å²": {"r²SCAN": 2.44, "LDA": 2.43, "PBE0": 2.44, "ωB97M-V": 2.44, "Hartree–Fock": 2.45, "ZBL": 2.65, "Kr–C": 2.24, "Molière": 2.53}, "formulas'_errors_in_%_of_r²SCAN's_area": {"ZBL": 8.5, "Kr–C": -8.3, "Molière": 3.8}, "nuclear_stopping": {"Pt on Bi": {"energy_in_the_laboratory_eV": 1934, "eV_Å²": {"r²SCAN": 2360.0, "ZBL": 2560.0}}, "Bi on Pt": {"energy_in_the_laboratory_eV": 2071, "eV_Å²": {"r²SCAN": 2530.0, "ZBL": 2740.0}}}}, {"energy_eV": 3000, "area_Å²": {"r²SCAN": 1.41, "LDA": 1.4, "PBE0": 1.41, "ωB97M-V": 1.41, "Hartree–Fock": 1.41, "ZBL": 1.55, "Kr–C": 1.34, "Molière": 1.57}, "formulas'_errors_in_%_of_r²SCAN's_area": {"ZBL": 10.3, "Kr–C": -5.1, "Molière": 11.2}, "nuclear_stopping": {"Pt on Bi": {"energy_in_the_laboratory_eV": 5801, "eV_Å²": {"r²SCAN": 4080.0, "ZBL": 4500.0}}, "Bi on Pt": {"energy_in_the_laboratory_eV": 6214, "eV_Å²": {"r²SCAN": 4370.0, "ZBL": 4820.0}}}}]}, "electronic_states": {"about": "In r²SCAN. The screening is the energy as a share of the bare nuclei's repulsion. The spin is the excess of electrons with one spin over those with the other, or 2S. Where S² is well over S(S + 1), the determinant mixes several spin states, and its spin needn't be the true ground state's. Other methods' spins are given where their lowest configuration's differs. A dipole is positive if the second atom's end is. The next configuration's energy is over the lowest's, and is given only where one that was run lies within 1 eV. It has to differ in its numbers of σ, π, δ or φ electrons, or of doubly filled orbitals.", "values": [{"distance_Å": 0.45, "screening": 0.0404, "electrons": "53 σ, 64 π, 32 δ, 12 φ", "spin": 1, "S²": 0.75, "highest_filled_level_eV": -3.45, "dipole_D": -0.45, "starts_tried": 19}, {"distance_Å": 0.5, "screening": 0.0313, "electrons": "54 σ, 64 π, 32 δ, 11 φ", "spin": 1, "S²": 0.75, "highest_filled_level_eV": -3.99, "dipole_D": 1.27, "starts_tried": 18}, {"distance_Å": 0.6, "screening": 0.0198, "electrons": "54 σ, 65 π, 32 δ, 10 φ", "spin": 3, "S²": 3.76, "highest_filled_level_eV": -2.15, "dipole_D": 2.35, "starts_tried": 24}, {"distance_Å": 0.7, "screening": 0.0132, "electrons": "54 σ, 67 π, 32 δ, 8 φ", "spin": 1, "S²": 0.76, "highest_filled_level_eV": -2.91, "dipole_D": 2.53, "starts_tried": 17}, {"distance_Å": 0.8, "screening": 0.00888, "electrons": "54 σ, 67 π, 32 δ, 8 φ", "spin": 1, "S²": 0.76, "highest_filled_level_eV": -3.57, "dipole_D": 2.67, "starts_tried": 12}, {"distance_Å": 0.9, "screening": 0.00611, "electrons": "54 σ, 67 π, 32 δ, 8 φ", "spin": 1, "S²": 0.75, "highest_filled_level_eV": -4.6, "dipole_D": 2.74, "starts_tried": 6}, {"distance_Å": 1.0, "screening": 0.00427, "electrons": "54 σ, 67 π, 32 δ, 8 φ", "spin": 1, "S²": 0.75, "highest_filled_level_eV": -5.5, "dipole_D": 2.36, "starts_tried": 6}, {"distance_Å": 1.1, "screening": 0.00301, "electrons": "54 σ, 67 π, 32 δ, 8 φ", "spin": 1, "S²": 0.76, "highest_filled_level_eV": -5.41, "dipole_D": 1.95, "starts_tried": 6}, {"distance_Å": 1.2, "screening": 0.00212, "electrons": "54 σ, 67 π, 32 δ, 8 φ", "spin": 1, "S²": 0.76, "highest_filled_level_eV": -4.87, "dipole_D": 1.55, "starts_tried": 19}, {"distance_Å": 1.3, "screening": 0.00149, "electrons": "55 σ, 66 π, 32 δ, 8 φ", "spin": 3, "S²": 3.76, "highest_filled_level_eV": -4.85, "dipole_D": 1.54, "next_configuration_eV": 0.56, "starts_tried": 22}, {"distance_Å": 1.4, "screening": 0.00103, "electrons": "55 σ, 66 π, 32 δ, 8 φ", "spin": 3, "S²": 3.76, "highest_filled_level_eV": -5.04, "dipole_D": 1.34, "next_configuration_eV": 0.78, "starts_tried": 20}, {"distance_Å": 1.5, "screening": 0.000696, "electrons": "56 σ, 65 π, 32 δ, 8 φ", "spin": 1, "S²": 0.76, "highest_filled_level_eV": -4.62, "dipole_D": 0.63, "spin_in_other_methods": {"Hartree–Fock": 3}, "next_configuration_eV": 0.24, "starts_tried": 27}, {"distance_Å": 1.6, "screening": 0.00045, "electrons": "56 σ, 65 π, 32 δ, 8 φ", "spin": 1, "S²": 0.76, "highest_filled_level_eV": -4.43, "dipole_D": 0.51, "spin_in_other_methods": {"Hartree–Fock": 3}, "next_configuration_eV": 0.93, "starts_tried": 26}, {"distance_Å": 1.8, "screening": 0.000152, "electrons": "56 σ, 65 π, 32 δ, 8 φ", "spin": 1, "S²": 0.76, "highest_filled_level_eV": -4.31, "dipole_D": 0.5, "starts_tried": 26}, {"distance_Å": 2.0, "screening": 6.86e-06, "electrons": "56 σ, 65 π, 32 δ, 8 φ", "spin": 1, "S²": 0.76, "highest_filled_level_eV": -4.4, "dipole_D": 0.73, "starts_tried": 27}, {"distance_Å": 2.2, "screening": -5.72e-05, "electrons": "56 σ, 65 π, 32 δ, 8 φ", "spin": 1, "S²": 0.76, "highest_filled_level_eV": -4.57, "dipole_D": 1.09, "spin_in_other_methods": {"Hartree–Fock": 3}, "starts_tried": 28}, {"distance_Å": 2.4, "screening": -7.83e-05, "electrons": "56 σ, 65 π, 32 δ, 8 φ", "spin": 1, "S²": 0.78, "highest_filled_level_eV": -4.76, "dipole_D": 1.45, "spin_in_other_methods": {"Hartree–Fock": 3}, "next_configuration_eV": 0.59, "starts_tried": 28}]}, "convergence_with_the_basis": [{"distance_Å": 0.6, "r²SCAN_eV": {"double_zeta": 3131.1, "triple_zeta": 3082.7, "quadruple_zeta": 3072.4}, "triple_over_quadruple_in_%": 0.3}, {"distance_Å": 1.1, "r²SCAN_eV": {"double_zeta": 260.9, "triple_zeta": 255.1, "quadruple_zeta": 253.2}, "triple_over_quadruple_in_%": 0.7}, {"distance_Å": 1.6, "r²SCAN_eV": {"double_zeta": 26.85, "triple_zeta": 26.22, "quadruple_zeta": 26.06}, "triple_over_quadruple_in_%": 0.6}, {"distance_Å": 1.8, "r²SCAN_eV": {"double_zeta": 8.145, "triple_zeta": 7.872, "quadruple_zeta": 7.779}, "triple_over_quadruple_in_%": 1.2}], "against_VASP": {"about": "How close VASP's PAW files can come. These are other runs than those above: r²SCAN without spin and with Fermi smearing of 0.3 eV, for the pair and its atoms, so that both codes treat spin and occupations alike. The values are free energies. VASP had its PBE-made files, a cubic box of 11 Å and the stated cutoff. Its error is against PySCF with all electrons, and includes those of its frozen cores, its overlapping spheres, its cutoff and its box, and that of PySCF's basis. The box's reached 3.5% in tests with Cs, at 3 eV. VASP's error is given as a percentage only where the all-electron repulsion is over 3 eV. A null is a run that didn't converge or finish, as VASP's may not where its spheres overlap far.", "values": [{"distance_Å": 1.2, "all_electrons_eV": 164.1, "VASP_eV": {"Pt and Bi at 400 eV": 42.55, "Pt_pv and Bi_d at 400 eV": 114.1, "Pt_sv_GW and Bi_sv_GW at 900 eV": 182.0}, "error_in_%": {"Pt and Bi at 400 eV": -74.1, "Pt_pv and Bi_d at 400 eV": -30.5, "Pt_sv_GW and Bi_sv_GW at 900 eV": 10.9}}, {"distance_Å": 1.3, "all_electrons_eV": 106.3, "VASP_eV": {"Pt and Bi at 400 eV": 32.01, "Pt_pv and Bi_d at 400 eV": 77.37, "Pt_sv_GW and Bi_sv_GW at 900 eV": 115.3}, "error_in_%": {"Pt and Bi at 400 eV": -69.9, "Pt_pv and Bi_d at 400 eV": -27.2, "Pt_sv_GW and Bi_sv_GW at 900 eV": 8.4}}, {"distance_Å": 1.4, "all_electrons_eV": 67.97, "VASP_eV": {"Pt and Bi at 400 eV": 24.16, "Pt_pv and Bi_d at 400 eV": 52.57, "Pt_sv_GW and Bi_sv_GW at 900 eV": 72.33}, "error_in_%": {"Pt and Bi at 400 eV": -64.5, "Pt_pv and Bi_d at 400 eV": -22.7, "Pt_sv_GW and Bi_sv_GW at 900 eV": 6.4}}, {"distance_Å": 1.5, "all_electrons_eV": 42.32, "VASP_eV": {"Pt and Bi at 400 eV": 17.79, "Pt_pv and Bi_d at 400 eV": 34.9, "Pt_sv_GW and Bi_sv_GW at 900 eV": 44.43}, "error_in_%": {"Pt and Bi at 400 eV": -58.0, "Pt_pv and Bi_d at 400 eV": -17.5, "Pt_sv_GW and Bi_sv_GW at 900 eV": 5.0}}, {"distance_Å": 1.6, "all_electrons_eV": 25.35, "VASP_eV": {"Pt and Bi at 400 eV": 12.21, "Pt_pv and Bi_d at 400 eV": 22.18, "Pt_sv_GW and Bi_sv_GW at 900 eV": 26.33}, "error_in_%": {"Pt and Bi at 400 eV": -51.8, "Pt_pv and Bi_d at 400 eV": -12.5, "Pt_sv_GW and Bi_sv_GW at 900 eV": 3.9}}, {"distance_Å": 1.8, "all_electrons_eV": 7.007, "VASP_eV": {"Pt and Bi at 400 eV": 3.541, "Pt_pv and Bi_d at 400 eV": 6.692, "Pt_sv_GW and Bi_sv_GW at 900 eV": 7.192}, "error_in_%": {"Pt and Bi at 400 eV": -49.5, "Pt_pv and Bi_d at 400 eV": -4.5, "Pt_sv_GW and Bi_sv_GW at 900 eV": 2.6}}, {"distance_Å": 2.0, "all_electrons_eV": -0.544, "VASP_eV": {"Pt and Bi at 400 eV": -1.348, "Pt_pv and Bi_d at 400 eV": -0.53, "Pt_sv_GW and Bi_sv_GW at 900 eV": -0.518}}, {"distance_Å": 2.2, "all_electrons_eV": -3.296, "VASP_eV": {"Pt and Bi at 400 eV": -3.433, "Pt_pv and Bi_d at 400 eV": -3.287, "Pt_sv_GW and Bi_sv_GW at 900 eV": -3.295}}, {"distance_Å": 2.4, "all_electrons_eV": -3.951, "VASP_eV": {"Pt and Bi at 400 eV": -3.965, "Pt_pv and Bi_d at 400 eV": -3.949, "Pt_sv_GW and Bi_sv_GW at 900 eV": -3.951}}]}, "run_times": ["a free atom's levels in PySCF, in r²SCAN and then Hartree–Fock, to choose its frozen core, 2 runs (1 atoms): 10 to 11 s each on 16 vCPUs (AMD EPYC, Intel Xeon).", "all-electron runs of a free atom in PySCF: a search of its configurations in r²SCAN, and then LDA, PBE0, ωB97M-V, Hartree–Fock, MP2 and CCSD(T), 2 runs (1 atoms): 89 to 421 s each on 16 vCPUs (AMD EPYC).", "all-electron runs of the pair at each distance in PySCF: a search of its configurations in r²SCAN, and then LDA, PBE0, ωB97M-V, Hartree–Fock, MP2 and CCSD(T) (2 atoms): 11,092 s on 32 vCPUs (AMD EPYC).", "a search of the pair's configurations, in all-electron Hartree–Fock in PySCF (2 atoms): 7,610 s on 32 vCPUs (AMD EPYC).", "all-electron runs of a free atom in PySCF, from each high-spin filling of its s and d orbitals: r²SCAN, LDA, PBE0, ωB97M-V, Hartree–Fock, MP2 and CCSD(T) (1 atoms): 360 s on 16 vCPUs (AMD EPYC).", "all-electron r²SCAN single points without spin in PySCF, of the pair and its atoms (2 atoms): 662 s on 16 vCPUs (AMD EPYC)."]}